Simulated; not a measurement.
{"formula": "In2Ta2NbS6", "space_group": "R32", "property": "plasma frequency and Fermi velocity", "method": {"name": "r²SCAN", "program": "The DFT code and BoltzTraP2 26.3.1", "known_error": "In our tests on 28 metals, its plasma frequencies missed the measured ones by 13% in the median and were mostly too high, most of all in the magnets Fe and FeSn, at 1.7 and 2.6 times the measured."}, "notes": ["BoltzTraP2 interpolated the bands from 264 irreducible k-points. The sums over the Fermi surface are at 300 K, without spin–orbit coupling. The plasma frequency is Drude's, unscreened. All electrons are taken to have one mean free path λ, which isn't calculated. Correlations that make electrons heavier are left out."], "caution": "The crystal's structure or ground state is in some doubt; see the notes after the results.", "structure": {"cell": {"a": 5.806, "c": 25.418}, "sites": [["In", "6c", 0, 0, 0.1416], ["Ta", "6c", 0, 0, 0.3332], ["Nb", "3a", 0, 0, 0], ["S", "18f", 0.0006, 0.3381, 0.061]], "relaxed_in": "r²SCAN", "starting_structure": "a calculated one, made by putting other elements into a structure from the Materials Project or the Crystallography Open Database and relaxing it with the learned potential PET-OMat"}, "values": {"plasma_frequency_eV": 2.11, "rms_fermi_velocity_1e5_m_per_s": 3.93, "resistivity_times_mean_free_path_1e-16_ohm_m2": 44.1, "lowest_plasma_frequency_eV": 0.48, "highest_plasma_frequency_eV": 2.56, "resistivity_times_mean_free_path_along_best_axis_1e-16_ohm_m2": 30.0, "resistivity_times_mean_free_path_along_worst_axis_1e-16_ohm_m2": 795}, "ground_state": {"method": "r²SCAN", "program": "dft", "energy_above_hull_meV_per_atom": 2, "magnetic_order": "none"}, "notes_on_the_results": {"notes": ["The plasma frequency is 2.56 eV in the ab plane and 0.48 along c, with a root mean square of 2.11. On their own k-mesh, these sums have 0.25 states per eV and atom at the Fermi level.", "The resistivity times λ is 30.0 × 10⁻¹⁶ Ω m² in the ab plane and 795 along c, with a harmonic mean of 44.1.", "The remaining notes are on the crystal's structure and ground state.", "The crystal's relaxation moved far from the starting structure."]}, "run_times": {"this_property": ["r²SCAN single point with band energies (11 atoms, 196 k-points, bands at 40 k-points): 22 s on 4 vCPUs (AMD EPYC).", "r²SCAN single point with band energies, 4 runs (11 atoms, 196 k-points): from 11 s (bands at 98 k-points) to 30 s (bands at 320 k-points) on 16 vCPUs (AMD EPYC), summing to 85 s.", "BoltzTraP2, band interpolation and Boltzmann transport, 3 runs (11 atoms, 4 bands): from 2 s (264 irreducible k-points) to 3 s (98 irreducible k-points) on 4 vCPUs (AMD EPYC), summing to 8 s.", "Together these used 25 vCPU-minutes."]}}